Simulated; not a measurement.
{"formula": "BaAu4Al8Si", "space_group": "I4/mmm", "property": "Mössbauer parameters", "of": {"nucleus": "197Au"}, "method": {"name": "r²SCAN", "program": "dft", "known_error": "Those of linear gold(I) were 11 to 38% too small, and those of square-planar gold(III) up to 1.9 mm/s off, most of all where the measured one is near zero."}, "notes": ["Spin–orbit coupling is left out, which can move the gradients at and beside Au. In our tests it moved some heavy elements' by next to nothing, and Bi's in Bi₂Se₃ by over half.", "Where the asymmetry is near 1, the signs and Vzz's axis say little.", "The line was fitted to shifts from −1.47 to +2.45 mm/s, so one outside that range may be further off."], "caution": "Some of these results are doubtful; see the notes after them.", "values": {"sites": {"Au1": {"isomer_shift_mm_per_s": null, "quadrupole_splitting_mm_per_s": null}, "Au2": {"isomer_shift_mm_per_s": null, "quadrupole_splitting_mm_per_s": -0.56, "Vzz_1e21_V_per_m2": -5.28, "asymmetry": 0, "Vzz_axis": "along c"}, "Au3": {"isomer_shift_mm_per_s": null, "quadrupole_splitting_mm_per_s": -0.6, "Vzz_1e21_V_per_m2": -5.62, "asymmetry": 0, "Vzz_axis": "along c (towards a neighbouring Si)"}, "Au4": {"isomer_shift_mm_per_s": null, "quadrupole_splitting_mm_per_s": 0.82, "Vzz_1e21_V_per_m2": 6.71, "asymmetry": 0.99}}}, "structure": {"cell": {"a": 6.118, "c": 28.884}, "sites": [["Ba", "4d", 0, 0.5, 0.25], ["Au", "2a", 0, 0, 0], ["Au", "2b", 0, 0, 0.5], ["Au", "4e", 0, 0, 0.2027], ["Au", "8g", 0, 0.5, 0.1024], ["Al", "16m", 0.2489, 0.2489, 0.4489], ["Al", "16m", 0.2491, 0.2491, 0.3478], ["Si", "4e", 0, 0, 0.2964]], "relaxed_in": "r²SCAN", "starting_structure": "a guess, made by putting other elements into another crystal's structure, and relaxing or resizing it with learned potentials"}, "ground_state": {"method": "r²SCAN", "program": "dft", "energy_above_hull_meV_per_atom": 0, "magnetic_order": "none"}, "notes_on_the_results": {"notes": ["The parameters are for atoms at rest. Velocities are for the γ ray of 77.3 keV. The splitting has the sign of eQVzz, for the ground level's tabulated quadrupole moment Q of +547 mb (Stone, IAEA, INDC(NDS)-0833, 2021). A site's number counts its element's sites in the structure's order.", "At Au1 the isomer shift comes out as +5.40 mm/s.", "At Au1 the quadrupole splitting comes out as 0.38 mm/s in size. That isn't given as a value, since a coarser mesh of k-points changes it by 0.21 mm/s.", "At Au2 the isomer shift comes out as +5.45 mm/s.", "At Au2, a coarser mesh of k-points changes the quadrupole splitting by 0.13 mm/s.", "At Au3 the isomer shift comes out as +5.00 mm/s.", "At Au3, a coarser mesh of k-points changes the quadrupole splitting by 0.13 mm/s.", "At Au4 the isomer shift comes out as +5.46 mm/s.", "At Au4, a coarser mesh of k-points changes the quadrupole splitting by 0.10 mm/s.", "At Au4 the asymmetry is so near 1 that the quadrupole splitting and Vzz have no sign.", "By Löwdin's projections in the DFT code, Au2's d orbitals hold 9.48 electrons, and dxy + dx²−y² − (dxz + dyz)/2 − dz² is 0.00, with z along the axis of Vzz; Au3's d orbitals hold 9.56 electrons, and dxy + dx²−y² − (dxz + dyz)/2 − dz² is −0.01, with z along the axis of Vzz; Au4's d orbitals hold 9.49 electrons, and dxy + dx²−y² − (dxz + dyz)/2 − dz² is +0.01, with z along the axis of Vzz. These counts move charge from anions to cations, so they compare only between sites with like neighbours, and to about 0.03 electron. A positive imbalance makes Vzz more positive, but uneven p orbitals, which aren't counted, often outweigh it.", "The isomer shift is against a source in Pt, from the density at the nucleus by a straight line that is fitted to the measured shifts of 12 sites. It misses those by nearly a fifth of their range, so the shift isn't given as a value."]}, "run_times": {"this_property": ["r²SCAN single point with electric field gradients (28 atoms, 243 k-points): 99 s on 4 vCPUs (Intel Xeon).", "r²SCAN single point with electric field gradients on a coarser k-mesh as a check (28 atoms, 100 k-points): 39 s on 4 vCPUs (Intel Xeon).", "r²SCAN single point (28 atoms, 243 k-points): 15 s on 16 vCPUs (AMD EPYC).", "Together these used 13 vCPU-minutes."]}}